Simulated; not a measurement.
{"formula": "SrMnGe2S6", "space_group": "C2/c", "property": "effective masses", "method": {"name": "r²SCAN+rVV10 without spin–orbit coupling or phonons, as the bare bands' conductivity masses, averaged over each edge's carriers at 300 K", "program": "The DFT code and BoltzTraP2 26.3.1"}, "notes": ["A carrier's mass is the harmonic mean over directions.", "The distance to the next band is the least at one k-point, among the states within 0.1 eV of the edge.", "The moments are held in their order, which a real crystal may have lost at 300 K. Another order, even of nearly the same energy, can halve or double a heavy mass.", "Coordinates of k are in the reciprocal axes of the conventional cell.", "The remaining notes are on the crystal's structure and ground state.", "Without a U, the gap in r²SCAN+rVV10 of a compound with moments on an open d shell can be several times too narrow.", "r²SCAN+rVV10 can choose the wrong magnetic order, or give one to a crystal that really has none."], "caution": "Some of these results are doubtful; see the notes after them.", "values": {"electron_mass_mₑ": 3.3, "electron_masses_by_direction_mₑ": {"at 12° from c": 2.6, "along b": 2.8, "at 12° from the normal to the bc plane": 5.9}, "electron_density_of_states_mass_mₑ": 4.3, "effective_density_of_conduction_states_at_300_K_per_cm3": 2.2e+20, "conduction_bottom_at": "Γ", "distance_to_the_next_conduction_band_of_its_spin_eV": 0.04, "hole_mass_mₑ": 2.9, "hole_masses_by_direction_mₑ": {"at 14° from a": 1.3, "at 14° from the normal to the ab plane": 5.2, "along b": 22}, "hole_density_of_states_mass_mₑ": 5.3, "effective_density_of_valence_states_at_300_K_per_cm3": 3.1e+20, "valence_top_at": "zone-boundary point k = (0, 1, 0)", "distance_to_the_next_valence_band_of_its_spin_eV": 0.04}, "structure": {"cell": {"a": 12.637, "b": 12.204, "c": 6.786, "beta": 109.22}, "sites": [["Sr", "4e", 0, 0.1241, 0.25], ["Mn", "4e", 0, 0.7651, 0.25], ["Ge", "8f", 0.198, 0.4262, 0.2104], ["S", "8f", 0.1171, 0.0793, 0.6883], ["S", "8f", 0.1334, 0.2661, 0.081], ["S", "8f", 0.1324, 0.4345, 0.4862]], "relaxed_in": "r²SCAN+rVV10", "starting_structure": "a calculated one from the Alexandria database"}, "ground_state": {"method": "r²SCAN+rVV10", "program": "dft", "energy_above_hull_meV_per_atom": 109, "magnetic_order": "antiferromagnetic"}, "notes_on_the_results": {"notes": ["HSE06 puts the valence top at Γ, so the holes' masses may differ from these."], "on_the_method": {"known_error": "We have no test on magnets or on bands as narrow as its electrons', whose masses depend strongly on the functional, and whose real carriers often hop as small polarons."}}, "run_times": {"this_property": ["r²SCAN+rVV10 single point with band energies, 6 runs (20 atoms, 75 k-points, spin-polarised): from 22 s (bands at 1 k-point) to 2.4 min (bands at 320 k-points) on 16 vCPUs (AMD EPYC), summing to 9.6 min.", "BoltzTraP2, band interpolation and Boltzmann transport (20 atoms, 18 bands, 544 irreducible k-points): 10 s on 4 vCPUs (AMD EPYC).", "Together these used 2.6 vCPU-hours."]}}